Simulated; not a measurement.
{"film": "amorphous Ga–Zn oxide (Ga:Zn = 5:1)", "defect": "one added H", "method": "Plane-wave PAW DFT in VASP 6.6.1, with the potentials In_d, Ga_d_GW, Zn, O and H, at 450 eV, in a periodic amorphous cell of about 72 metal atoms, made self-consistent at the one k-point (¼, ¼, ¼). Each run begins with a rough one in PBEsol, which in a charged cell gives a BRMIX warning, as it starts from neutral atoms. Every run is a single point at a structure that r²SCAN relaxed in our DFT code, in a cell that a learned potential had quenched. A defect's structure is a minimum from a search about one site. It needn't be the lowest there, nor its charge the stable one. The cell has one defect for about 100 O, and a uniform background cancels any charge. Its O are matched to the perfect film's by the least movement, which also names any vacant site, and a distance from the defect is from the nearest of that site and its H. r²SCAN and LAK are meta-GGAs, and HSE06 is a screened hybrid. A shift is a core electron's binding energy, as XPS sees it, less its element's mean in the perfect cell. An initial-state shift has no hole, and is that of the depth of r²SCAN's 1s level, for the metals too. A shift with the hole comes from the cost in total energy of taking an electron from one atom's O 1s, In 3d, Ga 2p or Zn 2p shell and out of the cell, while the valence electrons relax, without spin, and the atoms and the other core electrons are held. That cost less the 1s level's depth is set against its mean over eight O, or two atoms of that metal, drawn at random from the perfect cell, and the difference is added to the initial-state shift. A defect's cell is aligned with the perfect one on the levels of the half of the atoms that lie furthest from the defect. The atoms described are any hydroxyl's O, the nearest metal to any H on metal and, where electrons are trapped, the nearby metal or pair of metals whose spheres gain most s electrons in r²SCAN. Beside an H, those must also match the metals that hold the electrons in our DFT code. If that leaves no O or no metal, the most changed one is added, which is that within 4 Å whose 1s level the defect moves most, up or down. In, Ga and Zn count as bonded to O within 2.65, 2.35 and 2.5 Å, and to H within 2.45, 2.2 and 2.25, and H to O within 1.3.", "film's_making": "The film is modelled by 8 cubic, periodic and stoichiometric cells of 174 atoms, with no surface and no hydrogen of their own. A learned potential cooled each from a melt, at 10 K/ps from 1,900 to 700 K, at no pressure. r²SCAN relaxed the cells to zero pressure, though a cube keeps a shear stress of about 1 GPa, and aged them: it put a vacancy (neutral, and +2) or a proton at each O, or a hydride beside each metal atom, relaxed, undid that and relaxed again, and kept any form that was over 0.04 eV lower with no O–O or metal–metal bond. A wider search can still find lower ones. A sputtered or ALD film isn't made so, and its structure may differ.", "known_errors": "An initial-state shift can have the wrong sign beside a defect: in our first 450 or so defects, r²SCAN's hole added 0.4 to 1.0 eV at a hydroxyl, and took 0.3 to 1.0 eV from a metal with trapped electrons, 0.2 ± 0.1 from a hydride's metal and 0.1 ± 0.2 from an O beside a vacancy. Beside a charged defect that was alone, with no free carriers, the shifts would be roughly 0.2 eV higher for each positive charge and lower for each negative one, which can be 100% of them, and that isn't added. The few drawn atoms leave the zero of the shifts with a hole unsure by about 0.04 eV, or 8% of a shift of 0.5 eV. In five defects' cells, a cutoff of 600 eV or four k-points moved r²SCAN's shifts by at most 0.01 eV, or 2% of their mean size. Between gases, such shifts were within about 5% of those of PySCF with all electrons, though each metal had only two or three gases. No larger cell was tried, and no second code has repeated a film.", "lab_check": "Against hydroxyls' measured O 1s shifts in eight crystalline hydroxides and oxyhydroxides, r²SCAN's were 14% (0.16 eV) off on average, mostly too small, which passes our bar of 25%. LAK's and HSE06's were 12% off. In amorphous InGaZnO₄, ZnGa₂O₄ and ZnAl₂O₄, seven separations of O 1s from a metal's line, less the same in that metal's own oxide, were 92% (0.23 eV) off in r²SCAN, which misses that bar, though the sources themselves scatter by 0.1 to 0.3 eV. The shifts of metal–metal bonds in GaSe and InSe had the right sign and were 33% too small, but are too few for a test. No shift at a vacancy or a hydride was checked.", "series": "XPS shifts: added H atoms in amorphous Ga–Zn oxide (Ga:Zn = 5:1)", "cell": {"name": "cell 2, site 161", "atoms_with_no_defect": "Ga60 Zn12 O102", "side_Å": 12.89, "film's_density_g/cm³": 5.2}, "charge": "−1", "hydrogen_is": "H on metal", "atoms_within_4_Å_of_the_defect_or_described_below,_by_their_numbers_in_this_cell,_xyz_in_Å": "H 174: 0.00 0.00 0.00; Ga 26: 0.89 -0.41 -1.23; Ga 3: -0.29 2.05 0.35; O 91: 0.91 1.57 1.67; O 130: -0.15 2.28 -1.45; O 96: 1.61 -2.05 -0.80; O 84: -0.14 -0.32 -2.76; O 73: -2.58 -1.10 -0.09; O 163: -1.95 1.78 1.10; O 119: 2.23 0.78 -1.67; O 161: -0.28 -2.22 1.90; Ga 54: 1.31 -2.49 1.00; Ga 16: -1.67 -2.56 0.71; O 166: 2.36 -1.22 1.83; Zn 62: -1.23 1.27 -2.73; Ga 37: -3.18 0.39 0.89; Ga 30: 2.25 0.53 2.52; Ga 50: 1.60 2.51 -1.96; O 99: -0.75 -3.49 -0.51; O 87: -0.08 3.83 1.05", "about_this_form": ["This form came from a search for H on metal, which usually isn't the lowest at this charge: in r²SCAN a hydroxyl beside a metal–metal bond is often lower.", "The film doesn't go back once this defect is undone, so its changes include a lasting rearrangement."], "atoms": [{"line": "O 1s of atom 91", "is": "the most changed O within 4 Å", "neighbours_(and_how_many_O_each_metal_has)": "Ga at 1.84 Å (4 O), Ga at 1.88 Å (4 O), Ga at 1.90 Å (5 O)", "from_the_defect_Å": 2.46, "in_the_perfect_film": "Ga at 1.85 Å (4 O), Ga at 1.89 Å (4 O), Ga at 1.97 Å (4 O)", "moved_from_there_Å": 1.62, "initial-state_shift_in_r²SCAN_eV": -0.22, "of_which_the_change_from_the_perfect_film_eV": -0.79, "shift_with_the_hole_eV": {"r²SCAN": -0.2, "LAK": -0.22, "HSE06": -0.2}}, {"line": "Ga 2p of atom 26", "is": "the nearest metal to an H on metal", "neighbours": "O at 1.84, 1.84 and 1.85 Å; H at 1.57 Å; nearest metal Ga at 3.08 Å", "from_the_defect_Å": 1.57, "in_the_perfect_film": "O at 1.83, 1.84, 1.84 and 1.89 Å; nearest metal Ga at 3.05 Å", "moved_from_there_Å": 0.28, "initial-state_shift_in_r²SCAN_eV": 0.29, "of_which_the_change_from_the_perfect_film_eV": 0.03, "shift_with_the_hole_eV": {"r²SCAN": 0.18, "LAK": 0.19, "HSE06": 0.17}}], "other_atoms_within_4_Å": {"columns": "the atom (and its neighbours), its distance from the defect in Å, its initial-state shift in r²SCAN, and the change in that from the perfect film, in eV", "rows": ["Ga 3 (4 O and 1 H, was 4 O) 2.10 0.23 0.03", "O 130 (Ga2Zn) 2.71 0.29 0.16", "O 96 (Ga3) 2.73 0.49 0.02", "O 84 (Ga2Zn) 2.78 0.21 0.25", "O 73 (Ga3) 2.81 0.48 -0.05", "O 163 (Ga3) 2.86 0.56 -0.10", "O 119 (Ga3) 2.89 0.38 -0.04", "O 161 (Ga3) 2.94 -0.01 0.04", "Ga 54 (4 O) 2.99 0.18 0.07", "Ga 16 (4 O) 3.14 -0.11 -0.04", "O 166 (Ga3) 3.23 -0.05 0.22", "Zn 62 (4 O) 3.25 0.35 0.07", "Ga 37 (4 O) 3.33 0.11 0.01", "Ga 30 (5 O, was 4 O) 3.42 -0.20 -0.22", "Ga 50 (4 O) 3.57 0.26 -0.03", "O 99 (Ga2) 3.61 -0.67 -0.12", "O 87 (Ga3) 3.97 -0.14 -0.28"]}, "initial-state_shifts_in_r²SCAN_of_the_cell's_102_O": {"mean_change_from_the_perfect_film_of_the_11_within_4_Å_eV": -0.06, "greatest_eV": {"here": 0.76, "at_the_same_sites_in_the_perfect_film": 0.72}, "number_over_+0.8_eV": {"here": 0, "at_the_same_sites_in_the_perfect_film": 0}}, "rough_addition_to_the_shifts_beside_the_defect_if_it_were_alone,_with_no_background_or_free_carriers,_as_a_point_charge_in_the_film's_calculated_static_permittivity_eV": -0.24, "mean_seconds_for_one_hole_on_16_vCPUs,_with_the_last_two_starting_from_r²SCAN's_orbitals": {"the start in PBEsol": 222, "r²SCAN": 302, "LAK": 292, "HSE06": 2479}, "run_times": ["r²SCAN ground state, with core levels and field gradients, in VASP, 2 runs (174 to 175 atoms): 493 to 535 s each on 16 vCPUs (Intel Xeon).", "single points with a core hole in r²SCAN, then LAK, then HSE06, in VASP, 2 runs (175 atoms): 3,283 to 3,309 s each on 16 vCPUs (AMD EPYC, Intel Xeon).", "LAK ground state, with core levels and field gradients, in VASP (175 atoms): 647 s on 16 vCPUs (AMD EPYC).", "HSE06 ground state, with core levels and field gradients, in VASP (175 atoms): 4,688 s on 16 vCPUs (AMD EPYC)."]}